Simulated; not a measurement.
{"fragment": "CHCHCHCHCHCH", "formula": "C6H6", "face": "Pt(111)", "about": "Part of a network of reactions for the thermal atomic layer deposition of Pt on itself. The slab was cut from the crystal at rev-vdW-DF2's lattice (a = 3.954 Å), and is 6.8 Å thick, with its lowest 50% of atoms held. In rev-vdW-DF2's tests of this slab with Cl, CO and an adatom, a finer k-mesh than the energies' moved an energy of adsorption by up to 0.02 eV (1.5%), a wider cell (where the site was the same) by 0.03 eV (1.7%), and more held layers by 0.04 eV (2.7%), where the percentages are of those energies' mean size.", "method": "Plane-wave PAW DFT. rev-vdW-DF2 made the structures and vibrations, from starts that learned potentials proposed, and r²SCAN+rVV10, optB88-vdW and RPBE are single points on those structures. optB88-vdW is close kin to rev-vdW-DF2, so their agreement shows little, and RPBE has no dispersion, so it binds large fragments too weakly. A star marks what is adsorbed. Each fragment is alone in its cell on a clean face, where a film that grows is crowded and rough. Energies are electronic, with no zero-point energy unless they say so. The slab is Pt76, with its lowest 38 atoms held, in a cell of 1.29 nm² by 22.5 Å, with a dipole correction. Its k-mesh is 2×2 shifted for structures and 3×3 shifted for energies, which are extrapolated from a Gaussian smearing of 0.2 eV. Each energy had a search for lower electronic states. rev-vdW-DF2's also tested for a magnet, and the other methods have spin only where it found one. Free molecules and solids were relaxed in rev-vdW-DF2 too, in cells and meshes of their own, and each method has one cutoff for them and the slab. Atoms count as bonded within 1.22 times the sum of their covalent radii plus 0.1 Å, and hollows of different stacking aren't told apart. Wavenumbers are with the slab held still, so by the reduced mass the stretch of a bond to one of its atoms is too low, by up to about half where that atom is much the lighter.", "search": "The learned potential PET-MAD relaxed 112 starts, which were made by docking it at random sites. It then tried 96 changes to the lowest. Another learned potential relaxed 144 more starts. DFT relaxed 4 of the proposed structures.", "known_errors": ["Against 9 binding energies of H, O and small molecules on Ru, Rh and Ir, derived from measurements, the mean absolute error was 0.33 eV (29% of the mean size) in rev-vdW-DF2, 0.49 (43%) in r²SCAN+rVV10, 0.33 (29%) in optB88-vdW and 0.29 (25%) in RPBE. In rev-vdW-DF2, all of them were too strong. RPBE's error is mostly that of NH₃ and two alkanes, which it binds too weakly or not at all. In rev-vdW-DF2, 7 differences between them of over 0.2 eV (0.61 on average) were 25% off, and 100% had the right sign. So rev-vdW-DF2 missed our pass mark (0.2 eV and 25%, with differences under 50% off and 85% right in sign). Trends between faces are barely tested. No measured case had a halogen, a precursor or a large ligand, or was on Mo or a compound.", "A random 75 early fragments were searched again, about three times as hard and from another seed. In rev-vdW-DF2 that found a state over 0.1 eV lower (3% of a mean formation energy) in 6 of them, by at most 0.8 eV. The larger ones among them had had about 50 to 65 starts on PET-MAD, where later ones have 112."], "first_starts_that_became_something_else_on_PET-MAD": {"C6H6*": 6, "CHCHCHCHCCH* + H*": 4, "cyclo[CH(CHCHCH)CHCH]*": 1, "cyclo[C(CH)CHCHCHCH]* + H*": 1, "others": 2}, "formation_energy_eV": {"reaction": "6 CH4(g) → CHCHCHCHCHCH* + 9 H2(g)", "rev-vdW-DF2": 5.3, "r²SCAN+rVV10": 5.59, "optB88-vdW": 5.51, "RPBE": 7.79, "range": "2.49 eV, 41% of their mean size (0.29 eV without RPBE)", "signs": "agree"}, "in_rev-vdW-DF2": {"bonded": "C to 2 Pt (×2); C to 1 Pt (×4)", "bonds_to_the_slab_Å": {"C1–Pt(s)": [2.05, 2.06], "C3–Pt(s)": [2.21], "C5–Pt(s)": [2.17], "C7–Pt(s)": [2.17], "C9–Pt(s)": [2.21], "C11–Pt(s)": [2.05, 2.06]}, "own_bonds_Å": {"C1–C3": 1.46, "C3–C5": 1.43, "C5–C7": 1.47, "C7–C9": 1.43, "C9–C11": 1.46}, "bader_charge_e": -0.01, "bader_charges_e": {"C1": -0.13, "C3": -0.04, "C5": -0.04, "C7": -0.04, "C9": -0.04, "C11": -0.13}, "work_function_eV": {"clean": 5.95, "with_it": 4.81}, "d_band_centre_of_the_bonded_atoms_when_clean_eV": -2.18, "largest_move_of_a_slab_atom_Å": 0.29, "wavenumbers_cm-1": "175 189 259 346 356 377 434 448 495 567 577 601 763 770 795 797 824 846 922 942 964 1040 1114 1136 1196 1246 1353 1375 1399 1422 2981 2981 3002 3003 3033 3049", "poses_and_their_eV_above_it_on_the_structures_mesh": [["C to 2 Pt (×2); C to 1 Pt (×4)", 0.0], ["C to 2 Pt (×2); C to 1 Pt (×4)", 0.16], ["C to 2 Pt (×2); C to 1 Pt (×4)", 0.19], ["C to 1 Pt (×4); C to 2 Pt", 0.36]], "structure_Å": "C1 0.00 0.00 1.65; H2 0.17 0.78 2.41; C3 -0.72 -1.19 2.08; H4 -1.68 -0.99 2.57; C5 -0.29 -2.56 2.16; H6 -1.02 -3.22 2.64; C7 1.06 -3.14 2.16; H8 1.08 -4.13 2.64; C9 2.35 -2.52 2.08; H10 3.15 -3.08 2.57; C11 2.72 -1.18 1.65; H12 3.17 -0.52 2.40; Pt(s) -1.13 0.73 0.09; Pt(s) 1.48 -0.30 0.26; Pt(s) -0.93 -2.20 0.12; Pt(s) 1.75 -3.37 0.12; Pt(s) 4.03 -1.49 0.09"}, "run_times": ["a search for a fragment's poses with the learned potential PET-MAD (88 atoms): 571 s on 16 vCPUs (AMD EPYC).", "relaxations with a learned potential, and not DFT (88 atoms): 17 s on one shared H100.", "rev-vdW-DF2 relaxation of a slab, 5 runs (76 to 88 atoms): 85 to 295 s each on 16 vCPUs (AMD EPYC, Intel Xeon).", "rev-vdW-DF2 single point on a slab, with a search for lower electronic states, 3 runs (76 to 88 atoms): 46 to 568 s each on 16 vCPUs (AMD EPYC, Intel Xeon).", "r²SCAN+rVV10 single point on a slab, with a search for lower electronic states, 2 runs (76 to 88 atoms): 208 to 230 s each on 16 vCPUs (AMD EPYC).", "optB88-vdW single point on a slab, with a search for lower electronic states, 2 runs (76 to 88 atoms): 62 to 71 s each on 16 vCPUs (AMD EPYC).", "RPBE single point on a slab, with a search for lower electronic states, 2 runs (76 to 88 atoms): 64 to 78 s each on 16 vCPUs (AMD EPYC).", "rev-vdW-DF2 force constants of an adsorbate by finite differences in the DFT code, 2 runs (88 atoms): 887 to 1,358 s each on 16 vCPUs (AMD EPYC)."]}